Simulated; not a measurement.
{"formula": "K3PrTb2O6", "space_group": "C2/m", "property": "effective masses", "method": {"name": "r²SCAN without spin–orbit coupling or phonons, as the bare bands' conductivity masses, averaged over each edge's carriers at 300 K", "program": "Our DFT code and BoltzTraP2 26.3.1"}, "notes": ["A carrier's mass is the harmonic mean over directions.", "The distance to the next band is the least at one k-point, among the states within 0.1 eV of the edge.", "Real 4f levels, which are left out, can lie within the gap, and then take the place of a band edge.", "Coordinates of k are in the reciprocal axes of the conventional cell.", "The remaining notes are on the crystal's structure and ground state.", "Pr and Tb are calculated as trivalent, with their 4f electrons held in the core, so those moments and levels are left out. Their PAW files are pslibrary's, regenerated with an added f projector that was set by agreement with VASP.", "The gap in r²SCAN is usually too narrow, unless a real 4f level lies inside it."], "caution": "Some of these results are doubtful; see the notes after them.", "structure": {"cell": {"a": 6.131, "b": 10.62, "c": 6.547, "beta": 108.18}, "sites": [["K", "2a", 0, 0, 0], ["K", "4g", 0, 0.3316, 0], ["Pr", "2d", 0, 0.5, 0.5], ["Tb", "4h", 0, 0.1666, 0.5], ["O", "4i", 0.2177, 0, 0.6899], ["O", "8j", 0.2358, 0.3273, 0.6893]], "relaxed_in": "r²SCAN", "starting_structure": "a calculated one from the Alexandria database"}, "values": {"electron_mass_mₑ": 0.72, "electron_masses_by_direction_mₑ": {"at 4° from [101]": 0.68, "along b": 0.72, "at 8° from [10−1]": 0.76}, "electron_density_of_states_mass_mₑ": 1.4, "effective_density_of_conduction_states_at_300_K_per_cm3": 4.1e+19, "conduction_bottom_at": "zone-boundary point k = (0, 1, 0)", "distance_to_the_next_conduction_band_eV": 0.69, "hole_mass_mₑ": 3.1, "hole_masses_by_direction_mₑ": {"at 3° from a": 2.2, "along b": 2.5, "at 3° from the normal to the ab plane": 8.5}, "hole_density_of_states_mass_mₑ": 5.5, "effective_density_of_valence_states_at_300_K_per_cm3": 3.2e+20, "valence_top_at": "Γ", "distance_to_the_next_valence_band_eV": 0.0}, "ground_state": {"method": "r²SCAN", "program": "our DFT code", "energy_above_hull_meV_per_atom": 7, "magnetic_order_without_4f_moments": "none"}, "notes_on_the_results": {"notes": ["Two bands meet at the valence top, to within 5 meV.", "The remaining notes are on the crystal's structure and ground state.", "Pr's filled 4f level can really lie above the anions' bands, and narrow the gap greatly. Tb's filled 4f level can really lie above the anions' bands, and narrow the gap greatly."], "on_the_method": {"known_error": "We have no test on bands as narrow as its holes', whose masses depend strongly on the functional, and whose real carriers often hop as small polarons."}}, "run_times": {"this_property": ["Our DFT code, r²SCAN single point with band energies, 5 runs (12 atoms, 45 k-points): from 7 s (bands at 288 k-points) to 17 s (bands at 261 k-points) on 16 vCPUs, summing to 57 s.", "BoltzTraP2, band interpolation and Boltzmann transport (12 atoms, 8 bands, 597 irreducible k-points): 9 s on 4 vCPUs (Intel Xeon).", "Together these used 16 vCPU-minutes."]}}